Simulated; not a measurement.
{"formula": "Cu4SiP8", "space_group": "I4_1/a", "property": "Seebeck coefficient against doping and temperature", "of": {"carriers": "electrons"}, "method": {"name": "Boltzmann equation at a constant relaxation time, on r²SCAN's bands with spin–orbit coupling", "program": "The DFT code and BoltzTraP2 26.3.1", "known_error": "In our only tests with gaps over 1 eV in r²SCAN, on three oxides and TiCoSb, whose gaps reach 2.2 eV, it fell short of all 14 measured coefficients, typically by a third. Our checks add no k-points between the lines that a note describes, so a value can occasionally be off by several times what they show, above all where many bands cross near an edge, as in a supercell."}, "notes": ["Each mass is that of one parabolic band with as many electrons and the same conductivity or Seebeck coefficient.", "The values without an axis are for grains of all orientations side by side.", "While one sign of carrier conducts, the coefficient depends on how the relaxation time changes with energy, and not on its length. The second set of values has scattering in proportion to the density of states, which in doped crystals missed measurements by more, nearly always falling short, and sometimes had the wrong sign.", "The highest power factor is sought among the dopings of 10¹⁷ to 10²¹ per cm³ that give the coefficient the carriers' own sign, and leave the Fermi level within 0.5 eV of the gap.", "Doping only moves the Fermi level in the static crystal's bands, which is crude at 10²¹ per cm³. Phonon drag and polarons are left out, and whether the crystal can be so doped or so heated isn't calculated.", "The remaining notes are on the crystal's structure and ground state.", "The gap in r²SCAN is typically 20 to 30% too narrow, by our tests."], "values": {"net_doping_per_cm3": [1e+18, 1e+19, 1e+20, 1e+21], "seebeck_coefficient_microvolt_per_K": {"300 K": [-516, -330, -190, -67], "600 K": [-672, -475, -286, -118], "900 K": [-728, -537, -341, -157]}, "seebeck_coefficient_with_scattering_by_density_of_states_microvolt_per_K": {"300 K": [-375, -185, -42, -14], "600 K": [-526, -329, -148, -36], "900 K": [-611, -416, -225, -69]}, "seebeck_coefficient_by_axis_microvolt_per_K": {"a": {"300 K": [-523, -337, -194, -64], "600 K": [-674, -476, -286, -117], "900 K": [-728, -537, -341, -157]}, "c": {"300 K": [-503, -317, -182, -75], "600 K": [-670, -473, -286, -121], "900 K": [-729, -536, -341, -157]}}, "conductivity_over_relaxation_time_1e18_per_ohm_m_s": {"300 K": [0.064, 0.62, 5.4, 39], "600 K": [0.043, 0.43, 4.1, 31], "900 K": [0.031, 0.31, 3.0, 25]}, "conductivity_over_relaxation_time_by_axis_1e18_per_ohm_m_s": {"a": {"300 K": [0.061, 0.59, 5.3, 39], "600 K": [0.042, 0.42, 4.0, 31], "900 K": [0.031, 0.31, 3.0, 24]}, "c": {"300 K": [0.071, 0.68, 5.6, 40], "600 K": [0.045, 0.45, 4.2, 33], "900 K": [0.033, 0.32, 3.1, 26]}}, "undoped_seebeck_coefficient_microvolt_per_K": {"900 K": -116}, "undoped_seebeck_coefficient_with_scattering_by_density_of_states_microvolt_per_K": {"900 K": -395}, "undoped_seebeck_coefficient_by_axis_microvolt_per_K": {"a": {"900 K": -83}, "c": {"900 K": -184}}, "undoped_conductivity_over_relaxation_time_1e18_per_ohm_m_s": {"900 K": 0.0035}, "undoped_conductivity_over_relaxation_time_by_axis_1e18_per_ohm_m_s": {"a": {"900 K": 0.0036}, "c": {"900 K": 0.0035}}, "undoped_carriers_of_each_sign_per_cm3": {"900 K": 6.4e+16}, "fermi_level_above_the_conduction_band_bottom_eV": {"300 K": [-0.07, -0.01, 0.06, 0.18], "600 K": [-0.24, -0.12, 0.0, 0.16], "900 K": [-0.45, -0.27, -0.09, 0.11]}, "conductivity_mass_in_electron_masses": {"300 K": [0.44, 0.45, 0.52, 0.72], "600 K": [0.65, 0.66, 0.69, 0.9], "900 K": [0.9, 0.9, 0.93, 1.1]}, "seebeck_mass_in_electron_masses": {"300 K": [1.2, 1.3, 1.9, 2.3], "600 K": [2.0, 2.0, 2.1, 2.2], "900 K": [2.2, 2.2, 2.2, 2.2]}, "highest_power_factor_over_relaxation_time_1e10_W_per_m_K2_s": {"300 K": 25, "600 K": 49, "900 K": 63}, "doping_at_that_power_factor_per_cm3": {"300 K": 3e+20, "600 K": 5e+20, "900 K": 7e+20}, "seebeck_coefficient_at_that_power_factor_microvolt_per_K": {"300 K": -124, "600 K": -166, "900 K": -180}, "gap_of_these_bands_eV": 1.4}, "structure": {"origin_choice": 2, "cell": {"a": 12.182, "c": 5.7}, "sites": [["Cu", "16f", 0.0121, 0.0481, 0.6893], ["Si", "4a", 0, 0.25, 0.125], ["P", "16f", 0.0886, 0.1356, 0.3715], ["P", "16f", 0.1536, 0.4776, 0.1041]], "relaxed_in": "r²SCAN", "starting_structure": "a calculated one from the Materials Project"}, "ground_state": {"method": "r²SCAN", "program": "dft", "energy_above_hull_meV_per_atom": 8, "magnetic_order": "none"}, "notes_on_the_results": {"notes": ["The bands have a gap of 1.40 eV, against a gap of 1.42 eV without spin–orbit coupling.", "Within 0.3 eV of their bottom, the conduction bands have minima at a point near k = (0.01, 0, 0.37) (2 valleys), at a point near k = (0.06, 0.54, 0.07) (8 valleys, 0.07 eV higher), at a point near k = (0.1, 0.51, 0) (4 valleys, 0.14 eV higher), at a point near k = (0.69, 0.11, 0.17) (8 valleys, 0.23 eV higher) and further off at other points. Here k is in the reciprocal axes of the conventional cell. Valleys with a barrier of under 15 meV between them count as one. Where two bands cross, the interpolation can make the crossing look like a valley.", "The sums count the calculated bands' states within 1.2 eV of the band edges, with BoltzTraP2's limit on the Fermi function's argument (fd._FD_XMAX) set to 60. For the second set, our script finds the mean squared velocity at each energy in bins of 0.005 meV, on up to eight randomly shifted k-meshes.", "BoltzTraP2 interpolated the bands from 588 k-points that symmetry leaves distinct, and misses further points near the edges by about 2 meV. The crystal's lattice planes lie up to 8.6 Å apart, so each k-point near a band edge was put on a line of 12 across the zone, at right angles to those planes. As a check, the sums were repeated with lines of half as many, with other random shifts. That changes the given tables of Seebeck coefficients and conductivities by 2% or less, with a coefficient's size taken as at least 86 μV/K and at most 500.", "The undoped values hang on the gap, and the coefficient above all on the assumption that electrons and holes have the same relaxation time. At 900 K they hold only for a perfect crystal, since a real one's defects can outnumber so few carriers. At 300 and 600 K so few carriers cross the gap that they aren't given."]}, "run_times": {"this_property": ["r²SCAN+SOC single point with band energies, 4 runs (26 atoms, 24 k-points): from 26 s (bands at 15 k-points) to 1.9 min (bands at 129 k-points) on 16 vCPUs (AMD EPYC), summing to 5.3 min.", "r²SCAN+SOC single point with band energies, 2 runs (26 atoms, 24 k-points): 76 s (bands at 124 k-points) and 3.7 min (bands at 123 k-points) on 16 vCPUs (Intel Xeon).", "BoltzTraP2, band interpolation and Boltzmann transport, 2 runs (26 atoms, 19 bands): 19 s (588 irreducible k-points) and 22 s (507 irreducible k-points) on 4 vCPUs (AMD EPYC).", "BoltzTraP2, band interpolation and search for valleys (26 atoms, 19 bands, 347 irreducible k-points): 4 s on 4 vCPUs (AMD EPYC).", "Together these used 2.8 vCPU-hours."]}}